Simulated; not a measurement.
{"series": "Core levels after adsorption of C4F6 on hydroxylated crystalline oxides", "what_changes": "the oxide", "about": "These values are gathered from the members' own records, and the series may have further members that aren't given here. A pair of members is compared in the methods that have both. The methods disagree on it if two put it in opposite orders, each by more than any stated margin, and it's otherwise too close to tell if one is within that margin. Signs are counted likewise. A percentage is null where the mean size is within the margin. Agreement between methods doesn't show that they're right.", "quantities": [{"quantity": "F 1s binding energy from the clean face's vacuum level, in eV", "methods_and_checks": ["Plane-wave PAW DFT in VASP 6.6.1, as the difference of total energies with and without a core hole, corrected on a surface for the hole's periodic images. Each functional takes the same structure, which r²SCAN+rVV10 in our DFT code relaxed, mostly from a learned potential's proposal. Each element's binding energies are tied to one measured line, so the functionals' agreement on their size shows little, and it's their changes between members that test them. The runs have a frozen core, and on our test molecules r²SCAN's 2p shifts of Al, Si, P and S were on average 6 to 7% larger than all-electron PySCF's, by up to 0.6 eV, and some metals' were off by as large a share or more. A small shift whose initial- and final-state parts nearly cancel can be off by a larger one. A member with unlike atoms of an element gives the sort that its note names. Unless the quantity names an element, that atom can be of another element from one member to the next, as the one that binds comes first. Outside metals each face has its own zero, its vacuum level, so a change of binding energy between faces includes that of their potentials, and spectra wouldn't show it as it stands. Members can differ in their site and coverage, and their own records have the known errors."], "members": [{"member": "hydroxylated monoclinic ZrO₂(-111), with 4.5 bridging OH per nm²", "note": "1s of F in C4F6, bonded to C, and to Zr of the surface; its sort is unchecked against measurements", "r²SCAN": 691.41, "HSE06": 691.43, "PBEsol": 691.38}, {"member": "hydroxylated monoclinic HfO₂(-111), with 2.3 terminal OH and 2.3 bridging OH per nm²", "note": "1s of F in C4F6, bonded to C, and to Hf of the surface; its sort is unchecked against measurements", "r²SCAN": 693.54, "HSE06": 693.55, "PBEsol": 693.45}], "agreement": {"margin": 0.1, "all methods": {"on_each_member's_sign": {"agree": 2, "disagree": 0}, "on_each_pair's_order": {"agree": 1, "disagree": 0}}, "HSE06 against r²SCAN": {"on_each_member's_sign": {"agree": 2, "disagree": 0}, "on_each_pair's_order": {"agree": 1, "disagree": 0}, "mean_difference": 0.015, "mean_absolute_difference_as_percent_of_the_mean_size": 0.0, "mean_absolute_difference_in_changes_between_members_as_percent_of_their_mean_size": 0.5}, "PBEsol against r²SCAN": {"on_each_member's_sign": {"agree": 2, "disagree": 0}, "on_each_pair's_order": {"agree": 1, "disagree": 0}, "mean_difference": -0.06, "mean_absolute_difference_as_percent_of_the_mean_size": 0.0, "mean_absolute_difference_in_changes_between_members_as_percent_of_their_mean_size": 2.8}}}, {"quantity": "shift from free C4F6's F bonded to C, in eV", "methods_and_checks": ["Plane-wave PAW DFT in VASP 6.6.1, as the difference of total energies with and without a core hole, corrected on a surface for the hole's periodic images. Each functional takes the same structure, which r²SCAN+rVV10 in our DFT code relaxed, mostly from a learned potential's proposal. Each element's binding energies are tied to one measured line, so the functionals' agreement on their size shows little, and it's their changes between members that test them. The runs have a frozen core, and on our test molecules r²SCAN's 2p shifts of Al, Si, P and S were on average 6 to 7% larger than all-electron PySCF's, by up to 0.6 eV, and some metals' were off by as large a share or more. A small shift whose initial- and final-state parts nearly cancel can be off by a larger one. A member with unlike atoms of an element gives the sort that its note names. Unless the quantity names an element, that atom can be of another element from one member to the next, as the one that binds comes first. Outside metals each face has its own zero, its vacuum level, so a change of binding energy between faces includes that of their potentials, and spectra wouldn't show it as it stands. Members can differ in their site and coverage, and their own records have the known errors."], "members": [{"member": "hydroxylated monoclinic ZrO₂(-111), with 4.5 bridging OH per nm²", "note": "1s of F in C4F6, bonded to C, and to Zr of the surface; counted from free C4F6's F bonded to C (the one at 694.79 eV in r²SCAN, 1.31 Å from its heavy neighbour); its sort is unchecked against measurements", "r²SCAN": -3.38, "HSE06": -3.42, "PBEsol": -3.39}, {"member": "hydroxylated monoclinic HfO₂(-111), with 2.3 terminal OH and 2.3 bridging OH per nm²", "note": "1s of F in C4F6, bonded to C, and to Hf of the surface; counted from free C4F6's F bonded to C (the one at 694.79 eV in r²SCAN, 1.31 Å from its heavy neighbour); its sort is unchecked against measurements", "r²SCAN": -1.25, "HSE06": -1.29, "PBEsol": -1.33}], "agreement": {"margin": 0.1, "all methods": {"on_each_member's_sign": {"agree": 2, "disagree": 0}, "on_each_pair's_order": {"agree": 1, "disagree": 0}}, "HSE06 against r²SCAN": {"on_each_member's_sign": {"agree": 2, "disagree": 0}, "on_each_pair's_order": {"agree": 1, "disagree": 0}, "mean_difference": -0.04, "mean_absolute_difference_as_percent_of_the_mean_size": 1.7, "mean_absolute_difference_in_changes_between_members_as_percent_of_their_mean_size": 0.0}, "PBEsol against r²SCAN": {"on_each_member's_sign": {"agree": 2, "disagree": 0}, "on_each_pair's_order": {"agree": 1, "disagree": 0}, "mean_difference": -0.045, "mean_absolute_difference_as_percent_of_the_mean_size": 1.9, "mean_absolute_difference_in_changes_between_members_as_percent_of_their_mean_size": 3.3}}}, {"quantity": "C 1s binding energy from the clean face's vacuum level, in eV", "methods_and_checks": ["Plane-wave PAW DFT in VASP 6.6.1, as the difference of total energies with and without a core hole, corrected on a surface for the hole's periodic images. Each functional takes the same structure, which r²SCAN+rVV10 in our DFT code relaxed, mostly from a learned potential's proposal. Each element's binding energies are tied to one measured line, so the functionals' agreement on their size shows little, and it's their changes between members that test them. The runs have a frozen core, and on our test molecules r²SCAN's 2p shifts of Al, Si, P and S were on average 6 to 7% larger than all-electron PySCF's, by up to 0.6 eV, and some metals' were off by as large a share or more. A small shift whose initial- and final-state parts nearly cancel can be off by a larger one. A member with unlike atoms of an element gives the sort that its note names. Unless the quantity names an element, that atom can be of another element from one member to the next, as the one that binds comes first. Outside metals each face has its own zero, its vacuum level, so a change of binding energy between faces includes that of their potentials, and spectra wouldn't show it as it stands. Members can differ in their site and coverage, and their own records have the known errors."], "members": [{"member": "hydroxylated monoclinic ZrO₂(-111), with 4.5 bridging OH per nm²", "note": "1s of C in C4F6, bonded to 2 F and C, and to O of the surface; its sort is unchecked against measurements", "r²SCAN": 295.54, "HSE06": 295.87, "PBEsol": 295.34}, {"member": "hydroxylated monoclinic HfO₂(-111), with 2.3 terminal OH and 2.3 bridging OH per nm²", "note": "1s of C in C4F6, bonded to 2 F and C, and to O of the surface; its sort is unchecked against measurements", "r²SCAN": 295.48, "HSE06": 295.75, "PBEsol": 295.32}], "agreement": {"margin": 0.1, "all methods": {"on_each_member's_sign": {"agree": 2, "disagree": 0}, "on_each_pair's_order": {"agree": 0, "disagree": 0, "too_close_to_tell": 1}}, "HSE06 against r²SCAN": {"on_each_member's_sign": {"agree": 2, "disagree": 0}, "on_each_pair's_order": {"agree": 0, "disagree": 0, "too_close_to_tell": 1}, "mean_difference": 0.3, "mean_absolute_difference_as_percent_of_the_mean_size": 0.1, "mean_absolute_difference_in_changes_between_members_as_percent_of_their_mean_size": null}, "PBEsol against r²SCAN": {"on_each_member's_sign": {"agree": 2, "disagree": 0}, "on_each_pair's_order": {"agree": 0, "disagree": 0, "too_close_to_tell": 1}, "mean_difference": -0.18, "mean_absolute_difference_as_percent_of_the_mean_size": 0.1, "mean_absolute_difference_in_changes_between_members_as_percent_of_their_mean_size": null}}}, {"quantity": "shift from free C4F6's C bonded to 2 F and C, in eV", "methods_and_checks": ["Plane-wave PAW DFT in VASP 6.6.1, as the difference of total energies with and without a core hole, corrected on a surface for the hole's periodic images. Each functional takes the same structure, which r²SCAN+rVV10 in our DFT code relaxed, mostly from a learned potential's proposal. Each element's binding energies are tied to one measured line, so the functionals' agreement on their size shows little, and it's their changes between members that test them. The runs have a frozen core, and on our test molecules r²SCAN's 2p shifts of Al, Si, P and S were on average 6 to 7% larger than all-electron PySCF's, by up to 0.6 eV, and some metals' were off by as large a share or more. A small shift whose initial- and final-state parts nearly cancel can be off by a larger one. A member with unlike atoms of an element gives the sort that its note names. Unless the quantity names an element, that atom can be of another element from one member to the next, as the one that binds comes first. Outside metals each face has its own zero, its vacuum level, so a change of binding energy between faces includes that of their potentials, and spectra wouldn't show it as it stands. Members can differ in their site and coverage, and their own records have the known errors."], "members": [{"member": "hydroxylated monoclinic ZrO₂(-111), with 4.5 bridging OH per nm²", "note": "1s of C in C4F6, bonded to 2 F and C, and to O of the surface; counted from free C4F6's C bonded to 2 F and C; its sort is unchecked against measurements", "r²SCAN": -0.55, "HSE06": -0.4, "PBEsol": -0.62}, {"member": "hydroxylated monoclinic HfO₂(-111), with 2.3 terminal OH and 2.3 bridging OH per nm²", "note": "1s of C in C4F6, bonded to 2 F and C, and to O of the surface; counted from free C4F6's C bonded to 2 F and C; its sort is unchecked against measurements", "r²SCAN": -0.62, "HSE06": -0.52, "PBEsol": -0.65}], "agreement": {"margin": 0.1, "all methods": {"on_each_member's_sign": {"agree": 2, "disagree": 0}, "on_each_pair's_order": {"agree": 0, "disagree": 0, "too_close_to_tell": 1}}, "HSE06 against r²SCAN": {"on_each_member's_sign": {"agree": 2, "disagree": 0}, "on_each_pair's_order": {"agree": 0, "disagree": 0, "too_close_to_tell": 1}, "mean_difference": 0.125, "mean_absolute_difference_as_percent_of_the_mean_size": 21.4, "mean_absolute_difference_in_changes_between_members_as_percent_of_their_mean_size": null}, "PBEsol against r²SCAN": {"on_each_member's_sign": {"agree": 2, "disagree": 0}, "on_each_pair's_order": {"agree": 0, "disagree": 0, "too_close_to_tell": 1}, "mean_difference": -0.05, "mean_absolute_difference_as_percent_of_the_mean_size": 8.5, "mean_absolute_difference_in_changes_between_members_as_percent_of_their_mean_size": null}}}, {"quantity": "shift from free C4F6's C bonded to 2 C and F, in eV", "methods_and_checks": ["Plane-wave PAW DFT in VASP 6.6.1, as the difference of total energies with and without a core hole, corrected on a surface for the hole's periodic images. Each functional takes the same structure, which r²SCAN+rVV10 in our DFT code relaxed, mostly from a learned potential's proposal. Each element's binding energies are tied to one measured line, so the functionals' agreement on their size shows little, and it's their changes between members that test them. The runs have a frozen core, and on our test molecules r²SCAN's 2p shifts of Al, Si, P and S were on average 6 to 7% larger than all-electron PySCF's, by up to 0.6 eV, and some metals' were off by as large a share or more. A small shift whose initial- and final-state parts nearly cancel can be off by a larger one. A member with unlike atoms of an element gives the sort that its note names. Unless the quantity names an element, that atom can be of another element from one member to the next, as the one that binds comes first. Outside metals each face has its own zero, its vacuum level, so a change of binding energy between faces includes that of their potentials, and spectra wouldn't show it as it stands. Members can differ in their site and coverage, and their own records have the known errors."], "members": [{"member": "hydroxylated monoclinic ZrO₂(-111), with 4.5 bridging OH per nm²", "note": "1s of C in C4F6, bonded to 2 C and F, and to Zr of the surface; counted from free C4F6's C bonded to 2 C and F; its sort is unchecked against measurements", "r²SCAN": -3.65, "HSE06": -3.64, "PBEsol": -3.53}, {"member": "hydroxylated monoclinic HfO₂(-111), with 2.3 terminal OH and 2.3 bridging OH per nm²", "note": "1s of C in C4F6, bonded to F and 2 C, and to Hf of the surface; counted from free C4F6's C bonded to 2 C and F; its sort is unchecked against measurements", "r²SCAN": -3.3, "HSE06": -3.3, "PBEsol": -3.18}], "agreement": {"margin": 0.1, "all methods": {"on_each_member's_sign": {"agree": 2, "disagree": 0}, "on_each_pair's_order": {"agree": 1, "disagree": 0}}, "HSE06 against r²SCAN": {"on_each_member's_sign": {"agree": 2, "disagree": 0}, "on_each_pair's_order": {"agree": 1, "disagree": 0}, "mean_difference": 0.005, "mean_absolute_difference_as_percent_of_the_mean_size": 0.1, "mean_absolute_difference_in_changes_between_members_as_percent_of_their_mean_size": 2.9}, "PBEsol against r²SCAN": {"on_each_member's_sign": {"agree": 2, "disagree": 0}, "on_each_pair's_order": {"agree": 1, "disagree": 0}, "mean_difference": 0.12, "mean_absolute_difference_as_percent_of_the_mean_size": 3.5, "mean_absolute_difference_in_changes_between_members_as_percent_of_their_mean_size": 0.0}}}, {"quantity": "shift from the substrate's own line, of a surface atom that the species has changed, in eV", "methods_and_checks": ["Plane-wave PAW DFT in VASP 6.6.1, as the difference of total energies with and without a core hole, corrected on a surface for the hole's periodic images. Each functional takes the same structure, which r²SCAN+rVV10 in our DFT code relaxed, mostly from a learned potential's proposal. Each element's binding energies are tied to one measured line, so the functionals' agreement on their size shows little, and it's their changes between members that test them. The runs have a frozen core, and on our test molecules r²SCAN's 2p shifts of Al, Si, P and S were on average 6 to 7% larger than all-electron PySCF's, by up to 0.6 eV, and some metals' were off by as large a share or more. A small shift whose initial- and final-state parts nearly cancel can be off by a larger one. A member with unlike atoms of an element gives the sort that its note names. Unless the quantity names an element, that atom can be of another element from one member to the next, as the one that binds comes first. Outside metals each face has its own zero, its vacuum level, so a change of binding energy between faces includes that of their potentials, and spectra wouldn't show it as it stands. Members can differ in their site and coverage, and their own records have the known errors."], "members": [{"member": "hydroxylated monoclinic ZrO₂(-111), with 4.5 bridging OH per nm²", "note": "3d5/2 of surface Zr bonded to 7 O, and to F of the species; its sort is unchecked against measurements", "r²SCAN": 0.59, "HSE06": 0.63, "PBEsol": 0.55}, {"member": "hydroxylated monoclinic HfO₂(-111), with 2.3 terminal OH and 2.3 bridging OH per nm²", "note": "4f7/2 of surface Hf bonded to 6 O, and to C of the species; its sort is unchecked against measurements", "r²SCAN": -0.3, "HSE06": -0.29, "PBEsol": -0.29}], "agreement": {"margin": 0.1, "all methods": {"on_each_member's_sign": {"agree": 2, "disagree": 0}, "on_each_pair's_order": {"agree": 1, "disagree": 0}}, "HSE06 against r²SCAN": {"on_each_member's_sign": {"agree": 2, "disagree": 0}, "on_each_pair's_order": {"agree": 1, "disagree": 0}, "mean_difference": 0.025, "mean_absolute_difference_as_percent_of_the_mean_size": 5.6, "mean_absolute_difference_in_changes_between_members_as_percent_of_their_mean_size": 3.4}, "PBEsol against r²SCAN": {"on_each_member's_sign": {"agree": 2, "disagree": 0}, "on_each_pair's_order": {"agree": 1, "disagree": 0}, "mean_difference": -0.015, "mean_absolute_difference_as_percent_of_the_mean_size": 5.6, "mean_absolute_difference_in_changes_between_members_as_percent_of_their_mean_size": 5.6}}}]}